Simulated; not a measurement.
{"film": "amorphous In₂O₃", "defect": "one added H", "method": "Plane-wave PAW DFT in VASP 6.6.1, with the potentials In_d, Ga_d_GW, Zn, O and H, at 450 eV, in a periodic amorphous cell of about 72 metal atoms, made self-consistent at the one k-point (¼, ¼, ¼). Each run begins with a rough one in PBEsol, which in a charged cell gives a BRMIX warning, as it starts from neutral atoms. Every run is a single point at a structure that r²SCAN relaxed in our DFT code, in a cell that a learned potential had quenched. A defect's structure is a minimum from a search about one site. It needn't be the lowest there, nor its charge the stable one. The cell has one defect for about 100 O, and a uniform background cancels any charge. Its O are matched to the perfect film's by the least movement, which also names any vacant site, and a distance from the defect is from the nearest of that site and its H. r²SCAN and LAK are meta-GGAs, and HSE06 is a screened hybrid. A shift is a core electron's binding energy, as XPS sees it, less its element's mean in the perfect cell. An initial-state shift has no hole, and is that of the depth of r²SCAN's 1s level, for the metals too. A shift with the hole comes from the cost in total energy of taking an electron from one atom's O 1s, In 3d, Ga 2p or Zn 2p shell and out of the cell, while the valence electrons relax, without spin, and the atoms and the other core electrons are held. That cost less the 1s level's depth is set against its mean over eight O, or two atoms of that metal, drawn at random from the perfect cell, and the difference is added to the initial-state shift. A defect's cell is aligned with the perfect one on the levels of the half of the atoms that lie furthest from the defect. The atoms described are any hydroxyl's O, the nearest metal to any H on metal and, where electrons are trapped, the nearby metal or pair of metals whose spheres gain most s electrons in r²SCAN. Beside an H, those must also match the metals that hold the electrons in our DFT code. If that leaves no O or no metal, the most changed one is added, which is that within 4 Å whose 1s level the defect moves most, up or down. In, Ga and Zn count as bonded to O within 2.65, 2.35 and 2.5 Å, and to H within 2.45, 2.2 and 2.25, and H to O within 1.3.", "film's_making": "The film is modelled by 7 cubic, periodic and stoichiometric cells of 180 atoms, with no surface and no hydrogen of their own. A learned potential cooled each from a melt, at 30 K/ps from 1,900 to 700 K, at no pressure. Most compositions were cooled more slowly, but those like this one then tend to crystallise. 5 more of this film's cells were dropped for beginning to crystallise. r²SCAN relaxed the cells to zero pressure, though a cube keeps a shear stress of about 1 GPa, and aged them: it put a vacancy (neutral, and +2) or a proton at each O, or a hydride beside each metal atom, relaxed, undid that and relaxed again, and kept any form that was over 0.04 eV lower with no O–O or metal–metal bond. A wider search can still find lower ones. A sputtered or ALD film isn't made so, and its structure may differ.", "known_errors": "An initial-state shift can have the wrong sign beside a defect: in our first 450 or so defects, r²SCAN's hole added 0.4 to 1.0 eV at a hydroxyl, and took 0.3 to 1.0 eV from a metal with trapped electrons, 0.2 ± 0.1 from a hydride's metal and 0.1 ± 0.2 from an O beside a vacancy. Beside a charged defect that was alone, with no free carriers, the shifts would be roughly 0.2 eV higher for each positive charge and lower for each negative one, which can be 100% of them, and that isn't added. The few drawn atoms leave the zero of the shifts with a hole unsure by about 0.04 eV, or 8% of a shift of 0.5 eV. In five defects' cells, a cutoff of 600 eV or four k-points moved r²SCAN's shifts by at most 0.01 eV, or 2% of their mean size. Between gases, such shifts were within about 5% of those of PySCF with all electrons, though each metal had only two or three gases. No larger cell was tried, and no second code has repeated a film.", "lab_check": "Against hydroxyls' measured O 1s shifts in eight crystalline hydroxides and oxyhydroxides, r²SCAN's were 14% (0.16 eV) off on average, mostly too small, which passes our bar of 25%. LAK's and HSE06's were 12% off. In amorphous InGaZnO₄, ZnGa₂O₄ and ZnAl₂O₄, seven separations of O 1s from a metal's line, less the same in that metal's own oxide, were 92% (0.23 eV) off in r²SCAN, which misses that bar, though the sources themselves scatter by 0.1 to 0.3 eV. The shifts of metal–metal bonds in GaSe and InSe had the right sign and were 33% too small, but are too few for a test. No shift at a vacancy or a hydride was checked.", "series": "XPS shifts: added H atoms in amorphous In₂O₃", "cell": {"name": "cell 6, site 127", "atoms_with_no_defect": "In72 O108", "side_Å": 13.45, "film's_density_g/cm³": 6.77}, "charge": "+1", "hydrogen_is": "a hydroxyl", "atoms_within_4_Å_of_the_defect_or_described_below,_by_their_numbers_in_this_cell,_xyz_in_Å": "H 180: 0.00 0.00 0.00; O 127: 0.05 -0.10 0.96; O 117: 2.14 0.31 -0.90; In 34: 2.41 -0.40 1.10; In 8: 0.17 1.92 1.87; In 47: -1.80 -0.81 1.86; O 83: 0.18 2.78 -0.02; In 70: 1.84 2.31 -1.20; O 138: 1.93 -2.48 0.81; O 84: -1.82 1.48 -2.33; O 173: 2.25 1.56 1.87; O 118: -1.92 1.40 2.40; O 134: -1.51 -2.95 0.90; O 76: 1.45 -2.08 -2.40; O 179: -3.31 -1.06 0.41; O 163: -2.09 -1.30 -2.54; O 140: -0.62 -1.89 3.26; In 50: -2.63 -2.60 -0.93; In 35: 0.28 -3.51 1.77", "about_this_form": ["This form is a minimum in r²SCAN, but not in HSE06. Relaxing it in HSE06 in our DFT code led to another structure, with a move of 0.6 Å. All values here, HSE06's included, are at r²SCAN's structure.", "A wider search in r²SCAN has since found a lower form at this site and charge."], "atoms": [{"line": "O 1s of atom 127", "is": "a hydroxyl's O", "neighbours_(and_how_many_O_each_metal_has)": "In at 2.17 Å (6 O), In at 2.21 Å (5 O), In at 2.38 Å (6 O); H at 0.971 Å", "from_the_defect_Å": 0.97, "in_the_perfect_film": "In at 2.05 Å (6 O), In at 2.05 Å (5 O), In at 2.15 Å (6 O)", "moved_from_there_Å": 0.29, "initial-state_shift_in_r²SCAN_eV": 1.17, "of_which_the_change_from_the_perfect_film_eV": 1.88, "shift_with_the_hole_eV": {"r²SCAN": 2.06, "LAK": 2.2, "HSE06": 2.08}}, {"line": "In 3d of atom 8", "is": "the most changed metal within 4 Å", "neighbours": "O at 2.08, 2.10, 2.11, 2.21 and 2.22 Å; nearest metal In at 3.31 Å", "from_the_defect_Å": 2.68, "in_the_perfect_film": "O at 2.05, 2.09, 2.10, 2.16 and 2.32 Å; nearest metal In at 3.17 Å", "moved_from_there_Å": 0.05, "initial-state_shift_in_r²SCAN_eV": 0.36, "of_which_the_change_from_the_perfect_film_eV": 0.52, "shift_with_the_hole_eV": {"r²SCAN": 0.4, "LAK": 0.4, "HSE06": 0.42}}], "other_atoms_within_4_Å": {"columns": "the atom (and its neighbours), its distance from the defect in Å, its initial-state shift in r²SCAN, and the change in that from the perfect film, in eV", "rows": ["O 117 (In3) 2.35 -0.12 0.26", "In 34 (6 O) 2.68 0.05 0.44", "In 47 (6 O) 2.71 0.03 0.29", "O 83 (In3) 2.79 0.32 0.15", "In 70 (4 O) 3.18 -0.02 0.17", "O 138 (In4) 3.24 0.18 0.08", "O 84 (In3) 3.31 -0.32 -0.02", "O 173 (In3) 3.31 -0.19 0.32", "O 118 (In4) 3.38 0.45 0.24", "O 134 (In4) 3.43 -0.57 0.06", "O 76 (In3) 3.49 -0.24 0.01", "O 179 (In4) 3.50 0.05 0.07", "O 163 (In3) 3.54 -0.70 -0.01", "O 140 (In4) 3.82 -0.04 0.20", "In 50 (6 O) 3.82 -0.54 0.03", "In 35 (6 O) 3.94 -0.25 0.07"]}, "initial-state_shifts_in_r²SCAN_of_the_cell's_107_O_other_than_a_hydroxyl's": {"mean_change_from_the_perfect_film_of_the_11_within_4_Å_eV": 0.12, "greatest_eV": {"here": 0.79, "at_the_same_sites_in_the_perfect_film": 0.74}, "number_over_+0.8_eV": {"here": 0, "at_the_same_sites_in_the_perfect_film": 0}}, "rough_addition_to_the_shifts_beside_the_defect_if_it_were_alone,_with_no_background_or_free_carriers,_as_a_point_charge_in_the_film's_calculated_static_permittivity_eV": 0.16, "mean_seconds_for_one_hole_on_16_vCPUs,_with_the_last_two_starting_from_r²SCAN's_orbitals": {"the start in PBEsol": 205, "r²SCAN": 301, "LAK": 394, "HSE06": 1766}, "run_times": ["r²SCAN ground state, with core levels and field gradients, in VASP, 2 runs (180 to 181 atoms): 550 to 645 s each on 16 vCPUs (AMD EPYC, Intel Xeon).", "single points with a core hole in r²SCAN, then LAK, then HSE06, in VASP, 2 runs (181 atoms): 2,293 to 3,041 s each on 16 vCPUs (Intel Xeon).", "LAK ground state, with core levels and field gradients, in VASP (181 atoms): 778 s on 16 vCPUs (AMD EPYC).", "HSE06 ground state, with core levels and field gradients, in VASP (181 atoms): 2,360 s on 16 vCPUs (Intel Xeon)."]}